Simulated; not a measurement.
{"formula": "K2PrCl5", "space_group": "Pnma", "property": "Bader charges", "method": {"name": "r²SCAN+rVV10, with Bader's analysis of the density", "program": "our DFT code", "known_error": "In our tests on ten compounds of lanthanides with 4f in the core, our DFT code's charge on the lanthanide was 0.03 to 0.08 e higher than VASP's, and no other element's differed by more."}, "notes": ["A Bader charge is not an oxidation state: in a salt it's usually smaller, and in an alloy it also counts how the atoms share the space.", "Our own script averages the atoms' charges, and gives any maximum of the density on a bond between two like atoms of a non-metal or metalloid to those atoms.", "The remaining notes are on the crystal's structure and ground state.", "Pr is calculated as trivalent, with its 4f electrons held in the core, so their moment and levels are left out. Its PAW file is pslibrary's, regenerated with an added f projector that was set by agreement with VASP.", "The gap in r²SCAN+rVV10 is usually too narrow, but the 4f levels that are left out, above all Pr's and Tb's, can really lie inside a wide gap, and make the real one narrower still."], "values": {"mean_charges_e": {"K": 0.86, "Pr": 2.16, "Cl": -0.78}, "mean_basin_volumes_Å3": {"K": 20.2, "Pr": 19.0, "Cl": 31.5}}, "structure": {"cell": {"a": 12.538, "b": 8.75, "c": 7.908}, "sites": [["K", "8d", 0.1718, 0.0058, 0.0524], ["Pr", "4c", 0.0075, 0.25, 0.5799], ["Cl", "4c", 0.0057, 0.25, 0.9344], ["Cl", "4c", 0.184, 0.25, 0.3664], ["Cl", "4c", 0.2898, 0.25, 0.8319], ["Cl", "8d", 0.0796, 0.545, 0.6692]], "relaxed_in": "r²SCAN+rVV10", "starting_structure": "a calculated one from the Materials Project"}, "ground_state": {"method": "r²SCAN+rVV10", "program": "our DFT code", "energy_above_hull_meV_per_atom": 0, "magnetic_order_without_4f_moments": "none"}, "run_times": {"this_property": ["Our DFT code, r²SCAN+rVV10 single point with Bader charges (32 atoms, 48 k-points): 27 s on 16 vCPUs (AMD EPYC)."]}}